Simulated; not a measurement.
{"formula": "Li2SrSiO4", "space_group": "P3_121", "property": "Pockels effect", "method": {"name": "r²SCAN perturbation theory for χ⁽²⁾, the Raman tensors, the Born charges and the vibrations at Γ, in a clamped cell at 0 K and at low optical frequency", "program": "The DFT code for the response and the vibrations for the crystal's structure, with our own scripts for combining those by Veithen, Gonze and Ghosez's formula", "known_error": "In our tests on ten bulk crystals with gaps over 1.5 eV in r²SCAN, a main entry was typically 16% from the measured one and 0.6 to 1.3 times it, but three or four times off against films of AlN and GaN, and other entries were rougher."}, "notes": ["r is in Voigt's notation, with x along a and z along c. Symmetry gives the entries that aren't listed, and all change sign in the inverted crystal.", "Each largest value is over all polarisations of the light and directions of the field. The field's sense, which isn't given, is the one that makes r positive, and its parts' signs follow that.", "A field E changes the refractive index n by −n³rE/2.", "A direction in square brackets is a lattice vector's.", "The remaining notes are on the crystal's structure and ground state.", "The gap in r²SCAN is typically 20 to 30% too narrow, by our tests."], "structure": {"cell": {"a": 5.014, "c": 12.435}, "sites": [["Li", "6c", 0.0724, 0.4093, 0.4208], ["Sr", "3a", 0.4178, 0, "1/3"], ["Si", "3b", 0.2778, 0, "5/6"], ["O", "6c", 0.0352, 0.4856, 0.0602], ["O", "6c", 0.0679, 0.7612, 0.4963]], "relaxed_in": "r²SCAN", "starting_structure": "a calculated one from the Materials Project"}, "values": {"largest_r_pm_per_V": 0.05, "largest_n3r_pm_per_V": 0.22, "largest_n3r_over_the_permittivity_along_the_field_pm_per_V": 0.03, "of_the_largest_r": {"light_polarised": "at θ = 55° from z and φ = −30° from x", "field": "along [110]", "electrons_part_pm_per_V": -0.06, "ions_part_pm_per_V": 0.11, "clamped_permittivity_along_the_field": 7.99, "vibrations_that_give_most": [{"frequency_cm-1": 864, "part_pm_per_V": 0.17, "kinetic_energy": "57% on O and 42% on Si"}, {"frequency_cm-1": 173, "part_pm_per_V": -0.15, "kinetic_energy": "40% on Sr, 39% on O and 15% on Si"}]}, "r_pm_per_V": {"r41": -0.03, "r11": 0.02}, "electrons_parts_pm_per_V": {"r41": 0.0, "r11": -0.09}, "ions_parts_pm_per_V": {"r41": -0.03, "r11": 0.11}, "refractive_indices_for_light_polarised": {"across c": 1.681, "along c": 1.686}}, "ground_state": {"method": "r²SCAN", "program": "dft", "energy_above_hull_meV_per_atom": 0, "magnetic_order": "none"}, "notes_on_the_results": {"notes": ["The electrons' response keeps r²SCAN's own gap, which is about 5.4 eV on its k-mesh, though a mesh can miss the band edges. The cell is clamped, as above its acoustic resonances, so the part that a piezoelectric strain adds is left out.", "The product n³r is largest for about the same light and field as r.", "The ratio of n³r to the clamped permittivity along the field is largest for about the same light and field as r.", "The largest r is a small remainder of larger parts that nearly cancel, so in proportion it's less sure than usual, and may depend much on the structure.", "The structure was relaxed with older ones."]}, "run_times": {"this_property": ["r²SCAN DFPT Γ-point phonons, permittivity and Born charges with their ground state (24 atoms, 50 k-points, further k-points of its own for the field's response): 2.6 min on 16 vCPUs (Intel Xeon).", "r²SCAN DFPT Raman tensors and χ⁽²⁾ with their ground state (24 atoms, 18 k-points, further k-points of its own for the field's response): 3.3 min on 16 vCPUs (Intel Xeon).", "Together these used 93 vCPU-minutes."]}}